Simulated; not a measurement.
{"formula": "CaMg3GeN4", "space_group": "Cm", "property": "effective masses", "method": {"name": "r²SCAN without spin–orbit coupling or phonons, as the bare bands' conductivity masses, averaged over each edge's carriers at 300 K", "program": "The DFT code and BoltzTraP2 26.3.1", "known_error": "In our tests against HSE06 with spin–orbit coupling, r²SCAN's mean masses were 8% off for the electrons of 12 semiconductors and 13% off for the holes of nine, which were mostly too light."}, "notes": ["A carrier's mass is the harmonic mean over directions.", "The distance to the next band is the least at one k-point, among the states within 0.1 eV of the edge.", "Values are capped at 50 mₑ. A heavier mass is only rough, and the interpolation's noise can make it far too light.", "Coordinates of k are in the reciprocal axes of the conventional cell.", "The remaining notes are on the crystal's structure and ground state.", "The gap in r²SCAN is typically 20 to 30% too narrow, by our tests."], "structure": {"cell": {"a": 11.378, "b": 3.296, "c": 8.249, "beta": 131.99}, "sites": [["Ca", "2a", 0, 0, 0], ["Mg", "2a", 0.1413, 0, 0.7886], ["Mg", "2a", 0.3381, 0, 0.5367], ["Mg", "2a", 0.7895, 0, 0.152], ["Ge", "2a", 0.5856, 0, 0.3785], ["N", "2a", 0.1395, 0, 0.5378], ["N", "2a", 0.3815, 0, 0.1127], ["N", "2a", 0.5566, 0, 0.8377], ["N", "2a", 0.7257, 0, 0.333]], "relaxed_in": "r²SCAN", "starting_structure": "a calculated one, made by putting other elements into a structure from the Materials Project or the Crystallography Open Database and relaxing it with the learned potential PET-OMat"}, "values": {"electron_mass_mₑ": 0.27, "electron_masses_by_direction_mₑ": {"along b": 0.21, "at 7° from the normal to the ab plane": 0.28, "at 7° from a": 0.38}, "electron_density_of_states_mass_mₑ": 0.27, "effective_density_of_conduction_states_at_300_K_per_cm3": 3.5e+18, "conduction_bottom_at": "Γ", "distance_to_the_next_conduction_band_eV": 2.38, "hole_mass_mₑ": 1.2, "hole_masses_by_direction_mₑ": {"along b": 0.46, "at 2° from a": 3.8, "at 2° from the normal to the ab plane": "over 50"}, "hole_density_of_states_mass_mₑ": 3.5, "effective_density_of_valence_states_at_300_K_per_cm3": 1.7e+20, "valence_top_at": "zone-boundary point k = (0, 0, 0.5)", "distance_to_the_next_valence_band_eV": 0.29}, "ground_state": {"method": "r²SCAN", "program": "dft", "energy_above_hull_meV_per_atom": 47, "magnetic_order": "none"}, "notes_on_the_results": {"notes": ["Holes, whose edge lies at the zone-boundary point k = (0, 0, 0.5): 0.46 mₑ along b, 3.77 at 2° from a and 100 at 2° from the normal to the ab plane, with a harmonic mean of 1.21. Their density-of-states mass, with all bands and valleys, is 3.54 mₑ. At the edge's own wavevector, the next band lies 0.71 eV lower. Among the states within 0.1 eV of the edge, that vertical distance falls to about 0.29 eV.", "The remaining notes are on the crystal's structure and ground state.", "The crystal lies 47 meV per atom above another structure of this formula, one built by analogy with a form of CaMg₃SiN₄, in space group I4_1/a."]}, "run_times": {"this_property": ["r²SCAN single point with band energies (9 atoms, 81 k-points, bands at 148 k-points): 21 s on 4 vCPUs (AMD EPYC).", "r²SCAN single point with band energies, 4 runs (9 atoms, 81 k-points): from 7 s (bands at 290 k-points) to 8 s (bands at 320 k-points) on 16 vCPUs (AMD EPYC), summing to 30 s.", "BoltzTraP2, band interpolation and Boltzmann transport (9 atoms, 3 bands, 659 irreducible k-points): 12 s on 4 vCPUs (AMD EPYC).", "Together these used 10 vCPU-minutes."]}}